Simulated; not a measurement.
{"formula": "K2NaNpBr6", "space_group": "P2_1/c", "property": "relaxed structure and formation energy", "method": {"name": "r²SCAN+rVV10", "program": "dft", "known_error": "On compounds of Pa to Cm in our tests, with or without rVV10, it missed over 50 measured formation enthalpies by 0.07 to 0.08 eV per atom and 147 volumes by 2.2% on average."}, "notes": ["A learned potential took the relaxation's first steps, and DFT finished it. No distortion of lower symmetry was looked for, except any that an order of spins or orbitals brings, so the crystal may be unstable against one.", "The values with spin–orbit coupling rest on a further run, with no atom moved and the spins started along c. All the others leave it out. With Pa to Cm we haven't tested the coupling's effect on the formation energy against measurement, and it can differ much between functionals and between programs.", "The hull is built from a list of measured and predicted phases of these elements, in the same method. Most of those were relaxed by a learned potential and then loosely by DFT, which in a few left the potential's cell as it was.", "In our tests the cohesive energies of Th to Cm missed by up to 1 eV per atom.", "A label such as Br1 counts that element's sites, in the structure's order.", "The formation energy is relative to bcc K, bcc Na, α-Np and solid Br₂.", "Our list of phases has no other structure of this formula, so none was compared.", "A partly filled 5f shell has several states in r²SCAN, and a calculation can end in one that is up to 0.1 eV per atom above the lowest, with another gap and another ranking of the magnetic orders.", "The moments on neptunium are the spins alone, without the orbital moment, which opposes the spin and is usually as large or larger. The real moments on neptunium, and their order, may be quite different, or they may vanish.", "Neptunium has no stable isotope, so this crystal is radioactive.", "With spin–orbit coupling a gap in r²SCAN+rVV10 is usually too narrow, so it needn't be nearer the real one than the gap without.", "r²SCAN+rVV10 can choose the wrong magnetic order, or give one to a crystal that really has none."], "caution": "Some of these results are doubtful; see the notes after them.", "values": {"formation_energy_eV_per_atom": -1.931, "energy_above_hull_meV_per_atom": 34, "cohesive_energy_eV_per_atom": 3.61, "band_gap_eV": 1.92, "gap_is_direct": true, "least_direct_gap_eV": 1.92, "density_g_per_cm3": 4.11, "volume_Å3_per_atom": 33.01, "magnetic_order": "ferromagnetic", "kind_of_order_is_decided_in_this_method": false, "net_moment_μB_per_formula_unit": 4.0, "formation_energy_with_spin_orbit_eV_per_atom": -1.905, "band_gap_with_spin_orbit_eV": 1.75, "dimensions_of_bonding": 3, "is_polar": false, "nearest_neighbours_Å": {"Np–Br": 2.88, "Na–Br": 2.9, "K–Br": 3.25}, "neighbours": {"K": "8 Br at 3.25 to 3.85 Å [1 more Br at 4.47 Å]", "Na": "6 Br (2 at 2.90, 2 at 2.93 and 2 at 2.95 Å) [NaBr₆ octahedron]", "Np": "6 Br (2 at 2.88 and 4 at 2.89 Å) [NpBr₆ octahedron]", "Br1": "1 Np at 2.89 Å, 1 Na at 2.95 Å and 3 K (1 at 3.27, 1 at 3.44 and 1 at 3.79 Å)", "Br2": "1 Np at 2.89 Å, 1 Na at 2.93 Å and 3 K (1 at 3.30, 1 at 3.49 and 1 at 3.85 Å)", "Br3": "1 Np at 2.88 Å, 1 Na at 2.90 Å and 2 K at 3.25 Å"}, "lowest_mixture_of_other_formulas": [{"formula": "K2NpBr5", "space_group": "Pnma", "share_of_atoms": 0.8, "formation_energy_eV_per_atom": -2.006, "structure_is_by_analogy": true}, {"formula": "NaBr", "space_group": "Fm-3m", "share_of_atoms": 0.2, "formation_energy_eV_per_atom": -1.8, "structure_is_from": "the Materials Project"}], "energy_above_that_mixture_meV_per_atom": 34}, "structure": {"cell": {"a": 7.424, "b": 8.146, "c": 13.071, "beta": 123.36}, "sites": [["K", "4e", 0.2127, 0.0903, 0.7487], ["Na", "2a", 0, 0, 0], ["Np", "2d", 0.5, 0, 0.5], ["Br", "4e", 0.1236, 0.1879, 0.4406], ["Br", "4e", 0.2658, 0.694, 0.443], ["Br", "4e", 0.3701, 0.0374, 0.249]], "relaxed_in": "r²SCAN+rVV10", "before_relaxation": {"source": "a calculated one from the Alexandria database", "space_group": "P2_1/c", "cell": {"a": 7.727, "b": 8.227, "c": 13.53, "beta": 124.33}, "sites": [["K", "4e", 0.2217, 0.078, 0.7495], ["Na", "2a", 0, 0, 0], ["Np", "2d", 0.5, 0, 0.5], ["Br", "4e", 0.14, 0.1929, 0.4413], ["Br", "4e", 0.2591, 0.7031, 0.4437], ["Br", "4e", 0.3679, 0.0382, 0.254]]}}, "notes_on_the_results": {"notes": ["Through its 6 Br, Na shares corners with 6 Np. Through its 6 Br, Np shares corners with 6 Na. That count leaves out K.", "The magnetic order is undecided, since the lowest states are too close to rank with confidence.", "The band gap is direct, at Γ. Both edges of the gap belong to the majority spin. The conduction bands are as low at the zone-boundary point k = (0.5, 0, 0), to within 0.01 eV. r²SCAN puts the filled 5f levels of neptunium too high and the empty ones too low, so the real gap may be much wider than r²SCAN's, as it was by 1.5 to 2 eV in our tests of three dioxides. Here k is in the reciprocal axes of the conventional cell."]}, "run_times": {"relaxation_and_ground_state": ["The learned potential PET-OMat, first guess at the structure, which DFT may not use (20 atoms): 11 s on 4 vCPUs (AMD EPYC).", "r²SCAN+rVV10 single point, 12 runs (spin-polarised): from 38 s (20 atoms, 18 k-points, light settings) to 13 min (40 atoms, 32 k-points) on 16 vCPUs (Intel Xeon), summing to 58 min.", "r²SCAN+rVV10 relaxation (20 atoms, 18 k-points, spin-polarised, 6 steps): 22 min on 16 vCPUs (Intel Xeon).", "r²SCAN+rVV10 single point with band energies, 3 runs (20 atoms, spin-polarised): from 3.5 min (12 k-points, bands at 18 k-points) to 11 min (64 k-points, bands at 68 k-points) on 16 vCPUs (Intel Xeon), summing to 22 min.", "r²SCAN+rVV10+SOC single point with band energies, 2 runs (20 atoms, 12 k-points): 7.8 min (bands at 18 k-points) and 31 min (with a search for the band edges over many further k-points) on 16 vCPUs (Intel Xeon).", "Together these used 38 vCPU-hours."]}}